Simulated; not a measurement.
{"formula": "V4As3", "space_group": "C2/m", "property": "surface energy and work function", "of": {"face": "(1 0 -1)", "termination": "As, with V at 0.77 Å and VAs at 1.25 Å beneath it as cut"}, "method": {"name": "r²SCAN on a slab", "program": "dft", "known_error": "In our r²SCAN tests on four faces of Fe and Ni, work functions were 0.25 to 1.0 eV too low, and Fe's mean surface energy matched measurement; other magnets' are untested."}, "notes": ["The slab was started in the crystal's magnetic order, and no other was tried at the face.", "The surface stress is rough: in our test on one face of a metal, it went from 0.8 to 1.9 N/m with the mesh and the thickness.", "The moments are sizes, for each element's outermost atoms, however deep those lie. Each is within a sphere whose radius is about 0.4 of its atom's shortest bond, so a change in that bond at the face changes the value by that alone.", "The cut isn't flat, but goes round some atoms.", "The cut breaks 19.4 V–As (2.49 to 2.59 Å) and 3.9 V–V (3.16 Å) bonds per nm², for the two new faces together.", "The slab is bare and stoichiometric. A learned potential (PET-OMat) chose its cut and starting positions, from which r²SCAN relaxed it. A reconstruction may have been missed, and no other thickness was tried.", "The remaining notes are on the crystal's structure and ground state.", "r²SCAN can give a metal moments that are too large, or that the real one lacks, and can choose the wrong order.", "r²SCAN's large moments on V made several metals' volumes over 5% too large in our tests."], "values": {"surface_energy_J_per_m2": 1.35, "work_function_eV": 4.61, "tensile_surface_stress_averaged_over_directions_N_per_m": 0.8, "outer_atoms_move_out_from_slab_middle_A": {"As": 0.1}, "moment_within_spheres_of_topmost_atoms_μB": {"V": 1.88}, "their_moment_within_spheres_in_the_crystal_μB": {"V": 1.59}}, "structure": {"cell": {"a": 13.839, "b": 3.375, "c": 9.47, "beta": 100.52}, "sites": [["V", "2a", 0, 0, 0], ["V", "2c", 0, 0, 0.5], ["V", "4i", 0.2217, 0, 0.1614], ["V", "4i", 0.3457, 0, 0.5575], ["V", "4i", 0.4374, 0, 0.2814], ["As", "4i", 0.0686, 0, 0.2652], ["As", "4i", 0.1834, 0, 0.6527], ["As", "4i", 0.3643, 0, 0.0187]], "relaxed_in": "r²SCAN", "starting_structure": "a measured one from the Crystallography Open Database", "slab": {"atoms": 56, "thickness_A": 16.9, "surface_cell": {"a": 3.38, "b": 15.28, "gamma": 90.0}}}, "ground_state": {"method": "r²SCAN", "program": "dft", "energy_above_hull_meV_per_atom": 0, "magnetic_order": "antiferromagnetic"}, "run_times": {"this_property": ["The learned potential PET-OMat, first guess at the structure, which DFT may not use (28 atoms): 9 s on 4 vCPUs (Intel Xeon).", "The learned potential PET-OMat, screening and relaxations of candidate slabs, 3 runs (at most 96 atoms): from 41 s (1 face) to 3.7 min (9 faces) on 16 vCPUs (Intel Xeon), summing to 5.5 min.", "r²SCAN relaxation in a fixed cell, 5 runs (56 atoms, spin-polarised, cell with vacuum): from 4.3 min (33 k-points, 5 steps) to 6.7 min (22 k-points, 6 steps) on 16 vCPUs (AMD EPYC), summing to 27 min.", "r²SCAN single point, 8 runs (spin-polarised): from 87 s (28 atoms, 448 k-points) to 5.3 min (56 atoms, 64 k-points, cell with vacuum) on 16 vCPUs (AMD EPYC), summing to 26 min.", "Together these used 16 vCPU-hours.", "These runs were for 5 cuts of its faces together."]}}